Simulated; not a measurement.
{"formula": "C10H7BF2N2O2", "space_group": "P-1", "property": "Bader charges", "method": {"name": "r²SCAN+rVV10, with Bader's analysis of the density", "program": "our DFT code", "known_error": "In our tests on over 100 crystals, our DFT code's and VASP's mean charges of an element differed by 0.01 e in the median, and by about 0.3 e at most, in perchlorates, where our DFT code's match a calculation with all the electrons."}, "notes": ["Sites are numbered by element in the order of the structure's list, and are given only where an element's atoms differ by 0.05 e or more.", "A Bader charge is not an oxidation state: in a salt it's usually smaller, and in an alloy it also counts how the atoms share the space.", "Our own script averages the atoms' charges, and gives any maximum of the density on a bond between two like atoms of a non-metal or metalloid to those atoms.", "The remaining notes are on the crystal's structure and ground state.", "In a crystal of molecules, the gap in r²SCAN+rVV10 was typically 35 to 45% narrower than by G₀W₀ in our tests."], "values": {"mean_charges_e": {"C": 0.38, "H": 0.12, "B": 2.45, "O": -1.25, "N": -1.42, "F": -0.86}, "charges_of_unlike_sites_e": {"C1": 0.01, "C2": -0.02, "C3": 1.0, "C4": 0.41, "C5": 0.03, "C6": 0.46, "C7": 1.39, "C8": 0.0, "C9": 0.47, "C10": 0.01, "H1": 0.14, "H2": 0.1, "H3": 0.17, "H4": 0.08, "H5": 0.12, "H6": 0.13, "H7": 0.11, "O1": -1.14, "O2": -1.36, "N1": -1.3, "N2": -1.54}, "mean_basin_volumes_Å3": {"C": 9.8, "H": 6.0, "B": 1.1, "O": 14.4, "N": 13.9, "F": 16.6}}, "structure": {"cell": {"a": 7.041, "b": 8.497, "c": 9.127, "alpha": 87.51, "beta": 68.23, "gamma": 67.53}, "sites": [["C", "2i", 0.128, 0.3864, 0.1715], ["C", "2i", 0.1438, 0.2745, 0.2843], ["C", "2i", 0.2011, 0.5195, 0.1671], ["C", "2i", 0.2241, 0.9467, 0.7048], ["C", "2i", 0.2281, 0.2955, 0.3954], ["C", "2i", 0.2702, 0.856, 0.9213], ["C", "2i", 0.2738, 0.743, 0.043], ["C", "2i", 0.2782, 0.0621, 0.7623], ["C", "2i", 0.2919, 0.4297, 0.3903], ["C", "2i", 0.3085, 1.0034, 0.9024], ["H", "2i", 0.0605, 0.3755, 0.0851], ["H", "2i", 0.0919, 0.1695, 0.2872], ["H", "2i", 0.1885, 0.9354, 0.6014], ["H", "2i", 0.2416, 0.209, 0.4847], ["H", "2i", 0.2955, 0.1755, 0.7124], ["H", "2i", 0.3556, 0.4549, 0.474], ["H", "2i", 0.3504, 0.0636, 0.9805], ["B", "2i", 0.3363, 0.6981, 0.2882], ["O", "2i", 0.2173, 0.8209, 0.8005], ["O", "2i", 0.3624, 0.7727, 0.1379], ["N", "2i", 0.1953, 0.6251, 0.0513], ["N", "2i", 0.278, 0.5392, 0.2792], ["F", "2i", 0.1602, 0.8188, 0.4113], ["F", "2i", 0.4699, 0.3528, 0.6842]], "relaxed_in": "r²SCAN+rVV10", "starting_structure": "a measured one from the Crystallography Open Database"}, "ground_state": {"method": "r²SCAN+rVV10", "program": "our DFT code", "energy_above_hull_meV_per_atom": 260, "magnetic_order": "none"}, "notes_on_the_results": {"notes": ["The remaining notes are on the crystal's structure and ground state.", "Its volume ends 5% smaller than in the measured structure from which it began. The calculation leaves out thermal and zero-point expansion."]}, "run_times": {"this_property": ["Our DFT code, r²SCAN+rVV10 single point with Bader charges (48 atoms, 96 k-points): 53 s on 16 vCPUs (Intel Xeon)."]}}